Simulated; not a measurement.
{"formula": "PtSiS", "space_group": "Pbca", "property": "relaxed structure and formation energy", "method": {"name": "r²SCAN", "program": "our DFT code", "known_error": "On compounds other than oxides and halides in our tests, it missed measured formation enthalpies by 0.06 eV per atom and volumes by 1.6% on average. Its competing phases and elements may have used any of our builds. Put on one zero, their energies agreed within 0.13 meV per atom in nine of ten, but about one magnetic run in fifty ended in another state."}, "notes": ["A learned potential took the relaxation's first steps, and DFT finished it. No distortion of lower symmetry was looked for, except any that an order of spins or orbitals brings, so the crystal may be unstable against one.", "The values with spin–orbit coupling rest on a further run, with no atom moved. All the others leave it out. In our tests on six compounds, our DFT code and VASP differed by 0.01 eV per atom on average in the coupling's effect on the formation energy.", "The hull is built from a list of measured and predicted phases of these elements, in the same method. Most of those were relaxed by a learned potential and then loosely by DFT, which in a few left the potential's cell as it was.", "In our tests the cohesive energies of 22 transition metals missed by 0.4 eV per atom on average, and a compound carries its elements' errors in proportion.", "The formation energy is relative to fcc Pt, diamond Si and orthorhombic S₈.", "The gap in r²SCAN is typically 20 to 30% too narrow, by our tests."], "structure": {"cell": {"a": 5.802, "b": 5.831, "c": 11.79}, "sites": [["Pt", "8c", 0.0131, 0.1977, 0.1216], ["Si", "8c", 0.1112, 0.6821, 0.5686], ["S", "8c", 0.1127, 0.0998, 0.3251]], "relaxed_in": "r²SCAN", "before_relaxation": {"source": "a guess, made by putting other elements into another crystal's structure, and relaxing or resizing it with learned potentials", "space_group": "Pbca", "cell": {"a": 5.814, "b": 5.857, "c": 11.793}, "sites": [["Pt", "8c", 0.011, 0.1967, 0.1213], ["Si", "8c", 0.1126, 0.6814, 0.5691], ["S", "8c", 0.1112, 0.0976, 0.3259]]}}, "values": {"formation_energy_eV_per_atom": -0.825, "energy_above_hull_meV_per_atom": 5, "cohesive_energy_eV_per_atom": 5.26, "band_gap_eV": 1.39, "gap_is_direct": false, "least_direct_gap_eV": 1.64, "density_g_per_cm3": 8.5, "volume_Å3_per_atom": 16.62, "magnetic_order": "none", "formation_energy_with_spin_orbit_eV_per_atom": -0.81, "band_gap_with_spin_orbit_eV": 1.43, "least_direct_gap_with_spin_orbit_eV": 1.66, "dimensions_of_bonding": 3, "is_polar": false, "nearest_neighbours_Å": {"Si–S": 2.21, "Pt–Si": 2.36}, "neighbours": {"Pt": "3 Si (1 at 2.36 and 2 at 2.37 Å) and 3 S (1 at 2.47 and 2 at 2.53 Å)", "Si": "1 S at 2.21 Å and 3 Pt (1 at 2.36 and 2 at 2.37 Å)", "S": "1 Si at 2.21 Å and 3 Pt (1 at 2.47 and 2 at 2.53 Å) [SSiPt₃ tetrahedron, angles 103 to 115°]"}, "shortest_distances_of_other_pairs_Å": {"Si–Si": 2.97, "Pt–Pt": 3.68}, "lowest_mixture_of_other_formulas": [{"formula": "Pt2Si", "space_group": "I4/mmm", "share_of_atoms": 0.5, "formation_energy_eV_per_atom": -0.769, "structure_is_from": "the Materials Project"}, {"formula": "SiS2", "space_group": "Ibam", "share_of_atoms": 0.5, "formation_energy_eV_per_atom": -0.759, "structure_is_from": "the Materials Project"}], "energy_above_that_mixture_meV_per_atom": -60}, "notes_on_the_results": {"notes": ["Through its 3 S, Pt shares corners with 6 Pt (Pt–S–Pt 112 to 115°). That count leaves out Si.", "The crystal lies 5 meV per atom above another structure of this formula, one built by analogy with a form of PtGeS, in space group Pca2_1. That structure has a formation energy of −0.830 eV per atom and 16.3 Å³ per atom, and is listed with 12 atoms in its primitive cell. On its own mesh of k-points, that structure's gap is 1.6 eV in r²SCAN.", "The relaxed crystal is itself among the listed phases, one built by analogy with a form of PtSiTe.", "No moments survive from a start with parallel spins.", "The band gap is indirect, from a point near k = (0.46, 0, 0) to a point near k = (0.4, 0.32, 0). The least direct gap lies at a point near k = (0.38, 0.35, 0). Here k is in the reciprocal axes of the conventional cell."]}, "run_times": {"relaxation_and_ground_state": ["The learned potential PET-MAD, first guess at the structure, which DFT may not use (24 atoms): 10 s on 4 vCPUs (AMD EPYC).", "Our DFT code, r²SCAN single point, 2 runs (24 atoms): 10 s (18 k-points) and 28 s (24 k-points, spin-polarised) on 4 vCPUs.", "Our DFT code, r²SCAN single point (24 atoms, 100 k-points): 8 s on 16 vCPUs (AMD EPYC).", "Our DFT code, r²SCAN relaxation (24 atoms, 24 k-points, 5 steps): 10 s on 16 vCPUs (AMD EPYC).", "Our DFT code, r²SCAN single point with band energies, 4 runs (24 atoms, 24 k-points): from 8 s (bands at 23 k-points) to 20 s (bands at 103 k-points) on 16 vCPUs (AMD EPYC), summing to 54 s.", "Our DFT code, r²SCAN single point with band energies (24 atoms, 24 k-points, bands at 8 k-points): 21 s on 4 vCPUs (AMD EPYC).", "Our DFT code, r²SCAN+SOC single point with band energies (24 atoms, 18 k-points, bands at 16 k-points): 16 s on 16 vCPUs (Intel Xeon).", "Together these used 28 vCPU-minutes."]}}